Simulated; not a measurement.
{"formula": "La2IrCuSn4", "space_group": "Amm2", "property": "optical response and colour of a metal", "method": {"name": "r²SCAN", "program": "dft", "known_error": "In our tests on 21 metals, its reflectance near 633 nm missed the measured one by 4 percentage points in the median, but by 19 to 28 in copper, TiN and AuAl₂, and in an earlier test by 38 in VN."}, "notes": ["The spectrum is that of independent particles, without local fields or spin–orbit coupling. The free electrons' damping isn't calculated, but taken as 0.1 eV. The transitions between bands are smeared by 0.1 eV, and their lifetimes, which would smooth peaks and dips, are left out.", "A reflectance is a flat surface's at normal incidence, and the colour is that of its mirror reflection in daylight. They and ε are means over polarisations. The film is free-standing and has that mean ε, and the sunlight is AM1.5G. The sphere is far smaller than the wavelength, and a value for a range is a mean over photon energy.", "r²SCAN misplaces the f levels of La, so the transitions from or to them are unreliable.", "The lowest plasmon is taken as the first energy at which ε₁ rises through zero with an ε₂ under 2, or under 5 if that zero is sharp. The strongest peak of energy loss can lie far higher. Over 8 eV ε₁ often grazes zero, so the plasmon can be many eV wide, and another zero could have counted. Its energy hasn't been tested against measurement."], "values": {"unscreened_plasma_energy_of_free_electrons_eV": 3.26, "least_unscreened_plasma_energy_over_polarisations_eV": 2.16, "polarisation_of_plasmon_and_onset": "along b", "lowest_plasmon_eV": 13.47, "interband_onset_eV": null, "reflectance_percent": {"450 nm": 47, "550 nm": 47, "633 nm": 51, "650 nm": 52}, "permittivity_at_633_nm": {"ε1": 0.74, "ε2": 18}, "interband_ε2": {"0.5 eV": 54, "0.75 eV": 42, "1 eV": 28, "1.25 eV": 25, "1.5 eV": 22, "2 eV": 17, "3 eV": 14, "5 eV": 9.0}, "colour_CIELAB": {"L*": 75, "a*": 3, "b*": 1, "C*": 3}, "sunlight_absorbed_by_an_opaque_piece_percent": 46, "daylight_through_a_10_nm_film_percent": 28, "width_of_hyperbolic_range_eV": 0.0, "absorption_of_a_small_sphere_in_water_um2_per_um3": {"400 to 700 nm": 15, "700 to 1350 nm": 5.8}, "mean_interband_ε2_from_800_to_2500_nm": 33}, "structure": {"cell": {"a": 4.657, "b": 4.545, "c": 18.753}, "sites": [["La", "2a", 0, 0, 0], ["La", "2b", 0.5, 0, 0.2237], ["Ir", "2a", 0, 0, 0.7963], ["Cu", "2b", 0.5, 0, 0.4398], ["Sn", "2a", 0, 0, 0.3678], ["Sn", "2a", 0, 0, 0.6594], ["Sn", "2b", 0.5, 0, 0.5732], ["Sn", "2b", 0.5, 0, 0.8648]], "relaxed_in": "r²SCAN", "starting_structure": "a calculated one from the Open Quantum Materials Database"}, "ground_state": {"method": "r²SCAN", "program": "dft", "energy_above_hull_meV_per_atom": 9, "magnetic_order": "none"}, "notes_on_the_results": {"notes": ["The free electrons' plasma energy is 3.26 eV (3.4 along a, 4.0 along b and 2.2 along c). The plasmon is given for light polarised along b, where the crystal conducts best. That polarisation's ε₁ first rises through zero at 0.97 eV, but with an ε₂ of 16 that is too damped to count as a plasmon. The lowest zero that is sharp, or has little loss, is the plasmon at 13.47 eV.", "For light polarised along b, the ε₂ of the transitions between bands is already over 1 at 0.3 eV, the lowest energy that is looked at, so no onset is given. A clear window, in which it stays under 1 just above the plasmon, is looked for only where the plasmon lies under 5 eV.", "At 633 nm, by axis, ε is −2.3 + 17i along a, 1.6 + 16i along b and 2.9 + 19i along c. Depending on the polarisation, it reflects 54% along a, 49% along b and 51% along c, a contrast of 5 points.", "The absorption of a small sphere of it in water has no strong, clear peak between 0.5 and 5 eV, but rises to 56 μm² per μm³ by 5 eV. The sphere's plasmon needs ε₁ near −3.5 and a small ε₂.", "From 2.99 eV to 4.57 eV, ε₁ is negative for one polarisation and positive for another, and that is the widest of several such stretches. But to count as hyperbolic it has to be larger in size than ε₂ in both, and no such range is 0.05 eV wide. Within that stretch it comes nearest at 4.04 eV, where ε is −1.6 + 10i along a, 1.4 + 9.5i along b and −1.9 + 12i along c."]}, "run_times": {"this_property": ["r²SCAN single point with independent-particle optics (8 atoms, 320 k-points, 160-point k-mesh for the optics, 143 bands, k·p interpolation between the k-points): 2.3 min on 4 vCPUs (AMD EPYC)."]}}